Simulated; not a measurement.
{"formula": "SrCaAs2", "space_group": "P-62m", "property": "dielectric response", "method": {"name": "r²SCAN perturbation theory for the field, and r²SCAN+rVV10 finite displacements for the vibrations, at 0 K", "program": "dft", "known_error": "In our tests against measurements, in r²SCAN, electronic permittivities of main-group and closed-shell compounds were typically 4% too high (65 crystals), and static ones under 20 were 4% off (85, mostly measured at room temperature)."}, "notes": ["In our tests on crystals that have gaps under 1.5 eV and no Pb or Bi, the electronic permittivity was up to 40% off.", "The indices and the reflectance, at normal incidence, hold well below the gap and above the vibrations, and the polarisability is by Clausius and Mossotti's relation. A single permittivity is a mean over directions, and the single index and the reflectance follow from the mean electronic permittivity. The principal indices are listed lowest first, and the birefringence is their spread.", "Tensors have x along a and y in the plane of a and b, and a Born tensor is that of the atom at its site's listed position, with a row for each direction of the field. An element's sites are numbered in the structure's order.", "The listed frequencies are harmonic, at Γ and transverse, with each degenerate set given once. Stability away from Γ wasn't calculated.", "The static permittivity is for a cell that keeps its shape, so it leaves out any part from a piezoelectric strain."], "caution": "Some of these results are doubtful; see the notes after them.", "values": {"static_permittivity": 11.8, "electronic_permittivity": 7.72, "ionic_permittivity": 4.06, "refractive_index": 2.78, "principal_refractive_indices": [2.489, 2.489, 3.281], "birefringence": 0.792, "reflectance_below_the_gap": 0.221, "electronic_polarisability_Å3_per_formula_unit": 18.7, "static_permittivity_tensor": [[9.61, 0, 0], [0, 9.61, 0], [0, 0, 16.1]], "electronic_permittivity_tensor": [[6.19, 0, 0], [0, 6.19, 0], [0, 0, 10.8]], "born_charges_e": [{"site": "Sr", "mean": 2.17, "tensor": [[2.0, 0, 0], [0, 2.09, 0], [0, 0, 2.42]]}, {"site": "Ca", "mean": 1.96, "tensor": [[2.11, 0, 0], [0, 2.04, 0], [0, 0, 1.73]]}, {"site": "As1", "mean": -2.07, "tensor": [[-2.05, 0, 0], [0, -2.05, 0], [0, 0, -2.1]]}, {"site": "As2", "mean": -2.06, "tensor": [[-2.06, -0.01, 0], [0.01, -2.06, 0], [0, 0, -2.06]]}], "infrared_active_frequencies_cm-1": [92, 105, 122, 140, 140, 164, 189, 197, 200], "permittivity_that_each_adds": [0.02, 0.01, 0.0, 1.62, 0.43, 0.09, 0.79, 0.14, 0.96], "other_optical_frequencies_cm-1": [97, 98, 105, 112, 115, 118, 138, 165, 187, 202, 216, 239, 240], "highest_polar_longitudinal_frequency_cm-1": 237}, "structure": {"cell": {"a": 8.027, "c": 6.083}, "sites": [["Sr", "3f", 0.3544, 0, 0], ["Ca", "3g", 0.6856, 0, 0.5], ["As", "2e", 0, 0, 0.2118], ["As", "4h", "1/3", "2/3", 0.2946]], "relaxed_in": "r²SCAN+rVV10", "starting_structure": "a calculated one, made by putting other elements into a structure from the Materials Project or the Crystallography Open Database and relaxing it with the learned potential PET-OMat"}, "ground_state": {"method": "r²SCAN+rVV10", "program": "dft", "energy_above_hull_meV_per_atom": 9, "magnetic_order": "none"}, "notes_on_the_results": {"notes": ["The least direct gap is only 1.07 eV in r²SCAN+rVV10, whose gaps are usually too narrow, so the electronic permittivity and the figures that grow with it may be too large. In our tests r²SCAN's ε∞ was 7% above measurement in GaAs, but 29% in Cu₂O, whose band edge has d states.", "Of the 4.06 that the ions add to the mean permittivity, 1.62 comes from the vibration at 140 cm⁻¹ (kinetic energy 51% Sr and 44% As), 0.96 from that at 200 cm⁻¹ (76% Ca and 23% As) and 0.79 from that at 189 cm⁻¹ (72% Ca and 26% As). The polar vibrations' mean frequency, weighted by what each adds and taken over inverse squares, is 160 cm⁻¹.", "The lowest optical vibration's kinetic energy is 99% As, and the highest one's 91% As.", "The remaining notes are on the crystal's structure and ground state.", "The crystal lies 9 meV per atom above another structure of this formula, one from our own calculations in space group P6_3/mmc.", "In r²SCAN+rVV10, a gap as narrow as this crystal's is often half the real one, or less."]}, "run_times": {"this_property": ["r²SCAN+rVV10 finite-difference Γ-point phonons with their ground state (12 atoms, 80 k-points): 62 s on 16 vCPUs (AMD EPYC).", "r²SCAN DFPT permittivity and Born charges with their ground state (12 atoms, 80 k-points, 288-point k-mesh for the density and further k-points of its own for the field's response): 2.0 min on 16 vCPUs (AMD EPYC).", "Together these used 49 vCPU-minutes."]}}